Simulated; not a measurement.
{"formula": "LiRuIn2", "space_group": "Fm-3m", "property": "surface energy and work function", "of": {"face": "(1 1 1)", "terminations": ["Li, with In at 0.93 Å beneath it as cut", "In, with Ru at 0.93 Å beneath it as cut"]}, "method": {"name": "r²SCAN on a slab", "program": "dft", "known_error": "In our r²SCAN tests, work functions were 0.2 eV too low on average and up to 0.7 (37 faces of 16 crystals), and five elements' mean surface energies within 21% of measurement; compounds' are untested."}, "notes": ["The surface stress is rough: in our test on one face of a metal, it went from 0.8 to 1.9 N/m with the mesh and the thickness.", "The cut breaks 22.1 Li–In (2.80 Å), 16.6 In–In (3.23 Å), 16.6 Li–Ru (3.23 Å) and 11.1 Ru–In (2.80 Å) bonds per nm², for the two new faces together.", "The slab's two sides differ, so its energy and stress are their means, and any pair of numbers is in the order of the terminations.", "The slab is bare and stoichiometric. A learned potential (PET-OMat) chose its cut and starting positions, from which r²SCAN relaxed it, with its middle held. A reconstruction may have been missed, and no other thickness was tried."], "structure": {"cell": {"a": 6.464}, "sites": [["Li", "4a", 0, 0, 0], ["Ru", "4b", 0.5, 0.5, 0.5], ["In", "8c", 0.25, 0.25, 0.25]], "relaxed_in": "r²SCAN", "starting_structure": "a measured one from the Crystallography Open Database", "slab": {"atoms": 16, "thickness_A": 14.9, "surface_cell": {"a": 4.57, "b": 4.57, "gamma": 120.0}}}, "values": {"mean_surface_energy_J_per_m2": 0.97, "work_function_eV": [2.88, 4.25], "mean_tensile_surface_stress_averaged_over_directions_N_per_m": 1.6, "outer_atoms_move_out_from_slab_middle_A": [{"Li": -0.01}, {"In": -0.03}]}, "ground_state": {"method": "r²SCAN", "program": "dft", "energy_above_hull_meV_per_atom": 54, "magnetic_order": "none"}, "notes_on_the_results": {"notes": ["Another cut of this face gives 0.94 J/m²."]}, "run_times": {"this_property": ["The learned potential PET-OMat, first guess at the structure, which DFT may not use (4 atoms): 6 s on 4 vCPUs (AMD EPYC).", "The learned potential PET-OMat, screening and relaxations of candidate slabs, 3 runs (at most 112 atoms): from 28 s (1 face) to 91 s (8 faces) on 16 vCPUs (AMD EPYC), summing to 2.7 min.", "r²SCAN relaxation in a fixed cell, 5 runs (cell with vacuum): from 21 s (28 atoms, 48 k-points, 5 steps) to 42 s (40 atoms, 36 k-points, 4 steps) on 16 vCPUs (AMD EPYC), summing to 2.3 min.", "r²SCAN single point, 5 runs: from 32 s (4 atoms, 2,592 k-points) to 69 s (4 atoms, 3,132 k-points) on 4 vCPUs (AMD EPYC), summing to 4.0 min.", "r²SCAN single point, 5 runs: from 14 s (20 atoms, 144 k-points, cell with vacuum) to 41 s (40 atoms, 81 k-points, cell with vacuum) on 16 vCPUs (AMD EPYC), summing to 2.3 min.", "Together these used 2.2 vCPU-hours.", "These runs were for 5 cuts of its faces together."]}}